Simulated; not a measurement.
{"material": "amorphous Hf₀.₇La₀.₃O₁.₃₅N₀.₃₄ on GaN", "family": "amorphous insulators on GaN and silicon carbide", "design": {"channel": "GaN", "host": "Hf", "guest": "La", "share": 0.3, "nitrogen": 0.2}, "what": "one cell of amorphous Hf₀.₇La₀.₃O₁.₃₅N₀.₃₄", "formula": "Hf26La11N13O49", "method": "Quenched from the melt with the learned potential PET-MAD, which also gave the vibrations, and relaxed with its cell in r²SCAN (our DFT code). The gap with vibrations is from one snapshot, so its difference from the gap at rest is noisy. A gap is at Γ. It passes over one filled level for every 20 anions, and up to as many empty ones that are spread over fewer than ten atoms. The optical permittivity is from r²SCAN in VASP.", "check_against_measurements": {"summary": "Barriers for holes were compared with 18 photoemission values from three groups, mostly of simple oxides on GaN. A change of insulator within one group's values was 0.63 eV off, against 1.03 eV for predicting no change, but among the metal oxides alone it was hardly better than predicting no change. Barriers for electrons failed the same check (1.6 eV off, no better than no change), and oxynitrides, the interface's own dipole and the other properties are unchecked.", "properties": {"barrier for holes": {"bar": "missed, with an error in a change of 0.63 eV, where 0.5 was allowed and predicting no change gives 1.03", "least_change_taken_as_resolved": "0.65 eV"}}, "failed": {"barrier for electrons": "an error in a change of 1.63 eV, against a bar of 0.50 and 1.60 for predicting no change"}}, "known_limit": "Against 12 measured cases on GaN and SiC, ten of this method's conduction edges were within about 0.8 eV, as often high as low. MgO's was about 3 eV too low, and that of an oxide of Al and Ti 1.5 eV too high. So a change in the barrier for electrons between insulators was no better than predicting none.", "caveats": ["By our own rule, a cell is partly crystallised if its cations' strongest Bragg peak is over half a perfect crystal's. Glassy ones have 0.15 to 0.4 of it, and some lie between.", "The hybrid's gaps of these glasses can miss those of real films by about 2 eV either way. Silica's is 9.9 eV against a measured 8.9 (Afanas'ev and Stesmans, 2000), and MgO's barriers on GaN are 2.3 eV for holes and 0.1 for electrons, against a measured 1.2 and 2.8 (Supardan and colleagues, 2019)."], "quench_ps": 13.8, "partly_crystallised": false, "density_g_cm3": 8.068, "optical_permittivity_zz": 4.597, "gap_ev": {"r2scan": 3.447, "hse06": 4.276, "dielectric_dependent_pbe0": 4.761, "dielectric_dependent_pbe0_with_vibrations": 4.555}, "cations": {"Hf": {"anions_around": 5.692, "median_bond_angstrom": 2.11}, "La": {"anions_around": 7.0, "median_bond_angstrom": 2.514}}, "largest_force_left_ev_angstrom": 0.157, "structure_from_learned_potential": {"lattice_angstrom": [[11.352, 0.0, 0.0], [0.0, 11.352, 0.0], [0.0, 0.0, 11.352]], "sites_fractional": [["O", 0.2245, 0.6807, 0.1825], ["Hf", 0.7004, 0.2922, 0.0365], ["Hf", 0.4433, 0.1262, 0.4562], ["Hf", 0.3809, 0.6121, 0.7747], ["O", 0.8582, 0.8787, 0.9227], ["O", 0.2824, 0.2229, 0.271], ["O", 0.6252, 0.0861, 0.4849], ["Hf", 0.099, 0.3091, 0.0222], ["Hf", 0.162, 0.9835, 0.538], ["La", 0.1996, 0.0227, 0.2278], ["O", 0.7698, 0.507, 0.3636], ["N", 0.7903, 0.2785, 0.2032], ["Hf", 0.0303, 0.8935, 0.9909], ["Hf", 0.3668, 0.2936, 0.6776], ["O", 0.7176, 0.4763, 0.0951], ["O", 0.4716, 0.7709, 0.7327], ["O", 0.212, 0.2003, 0.6799], ["O", 0.9361, 0.3781, 0.9879], ["Hf", 0.6568, 0.9079, 0.5067], ["N", 0.7351, 0.2948, 0.4948], ["Hf", 0.8729, 0.4259, 0.8339], ["Hf", 0.6195, 0.4778, 0.7709], ["O", 0.8734, 0.1329, 0.7485], ["O", 0.9856, 0.9682, 0.15], ["N", 0.9658, 0.3733, 0.6776], ["La", 0.1339, 0.5285, 0.606], ["O", 0.2733, 0.9416, 0.6849], ["La", 0.6913, 0.0064, 0.9186], ["O", 0.2355, 0.4691, 0.3884], ["Hf", 0.0334, 0.212, 0.7132], ["N", 0.508, 0.5122, 0.276], ["O", 0.4507, 0.9723, 0.8848], ["La", 0.5698, 0.4387, 0.4723], ["O", 0.0611, 0.2041, 0.17], ["O", 0.8228, 0.1468, 0.0036], ["N", 0.5372, 0.1821, 0.2987], ["N", 0.8005, 0.0474, 0.2875], ["Hf", 0.9037, 0.9045, 0.3227], ["O", 0.1684, 0.461, 0.9538], ["O", 0.0736, 0.9444, 0.3767], ["N", 0.7183, 0.3423, 0.8535], ["La", 0.6811, 0.1904, 0.6689], ["Hf", 0.4757, 0.9477, 0.7094], ["O", 0.5472, 0.3479, 0.6766], ["O", 0.7861, 0.5813, 0.8378], ["O", 0.95, 0.5714, 0.1429], ["Hf", 0.8657, 0.4424, 0.2353], ["O", 0.0325, 0.7238, 0.998], ["O", 0.5138, 0.3358, 0.0533], ["Hf", 0.4605, 0.7248, 0.5489], ["O", 0.3966, 0.2475, 0.8461], ["N", 0.4078, 0.0228, 0.1544], ["La", 0.8044, 0.6892, 0.0337], ["N", 0.4917, 0.5248, 0.8944], ["O", 0.6008, 0.8929, 0.3302], ["O", 0.454, 0.1204, 0.6446], ["O", 0.6062, 0.1393, 0.0675], ["N", 0.2981, 0.4484, 0.7508], ["O", 0.3503, 0.5097, 0.095], ["Hf", 0.349, 0.3992, 0.933], ["N", 0.6631, 0.9585, 0.6947], ["O", 0.0794, 0.9298, 0.8251], ["O", 0.829, 0.7752, 0.2319], ["O", 0.2751, 0.2539, 0.0341], ["O", 0.9491, 0.5777, 0.5223], ["Hf", 0.5821, 0.0044, 0.1965], ["Hf", 0.4223, 0.2065, 0.1554], ["Hf", 0.5333, 0.5151, 0.0971], ["La", 0.9067, 0.9473, 0.6965], ["N", 0.9783, 0.3646, 0.371], ["Hf", 0.7093, 0.1921, 0.353], ["La", 0.8259, 0.6776, 0.6269], ["O", 0.7367, 0.4991, 0.6253], ["Hf", 0.1455, 0.3383, 0.3111], ["O", 0.2016, 0.943, 0.0298], ["Hf", 0.1202, 0.5899, 0.0776], ["O", 0.2796, 0.7241, 0.8783], ["Hf", 0.1683, 0.7872, 0.7426], ["O", 0.0488, 0.6579, 0.7364], ["O", 0.0723, 0.8469, 0.5995], ["Hf", 0.8957, 0.1341, 0.1578], ["N", 0.6366, 0.7237, 0.5103], ["O", 0.4054, 0.2918, 0.4968], ["O", 0.4963, 0.5655, 0.637], ["O", 0.0832, 0.1969, 0.8853], ["O", 0.2915, 0.0397, 0.4283], ["O", 0.2754, 0.6829, 0.6325], ["La", 0.6439, 0.6913, 0.3025], ["O", 0.6209, 0.8975, 0.0641], ["O", 0.5758, 0.6851, 0.0933], ["O", 0.3958, 0.6909, 0.3889], ["Hf", 0.8715, 0.4136, 0.5107], ["La", 0.2662, 0.0831, 0.8709], ["Hf", 0.3345, 0.5693, 0.2791], ["O", 0.4709, 0.9047, 0.5324], ["O", 0.8374, 0.8794, 0.4912], ["O", 0.0303, 0.0853, 0.5861], ["O", 0.1256, 0.4287, 0.1696], ["La", 0.4087, 0.8264, 0.0236]]}, "structure_after_r2scan": {"lattice_angstrom": [[10.721, 0.221, -0.326], [0.221, 12.063, -0.05], [-0.326, -0.05, 11.369]], "sites_fractional": [["O", 0.1583, 0.6271, 0.2549], ["Hf", 0.6917, 0.2869, 0.0399], ["Hf", 0.4318, 0.1423, 0.4217], ["Hf", 0.3329, 0.5704, 0.7605], ["O", 0.8607, 0.8742, 0.9251], ["O", 0.2851, 0.2236, 0.2768], ["O", 0.62, 0.0792, 0.4454], ["Hf", 0.1128, 0.2942, 0.0512], ["Hf", 0.1549, 0.0077, 0.5437], ["La", 0.2143, 0.0224, 0.2332], ["O", 0.8215, 0.4814, 0.3418], ["N", 0.8107, 0.2661, 0.2042], ["Hf", 0.0499, 0.8864, 0.9903], ["Hf", 0.3436, 0.2734, 0.6688], ["O", 0.7178, 0.456, 0.0933], ["O", 0.4675, 0.789, 0.7406], ["O", 0.1991, 0.1676, 0.6752], ["O", 0.9294, 0.3485, 0.0143], ["Hf", 0.6447, 0.9048, 0.4929], ["N", 0.7618, 0.2892, 0.4888], ["Hf", 0.8641, 0.4066, 0.8577], ["Hf", 0.6031, 0.4647, 0.7614], ["O", 0.8633, 0.1188, 0.765], ["O", 0.9872, 0.955, 0.14], ["N", 0.9319, 0.3566, 0.7012], ["La", 0.1099, 0.6172, 0.4667], ["O", 0.2716, 0.9472, 0.6895], ["La", 0.6915, 0.0074, 0.9099], ["O", 0.312, 0.4847, 0.376], ["Hf", 0.014, 0.2037, 0.7223], ["N", 0.5386, 0.5583, 0.2728], ["O", 0.4651, 0.982, 0.8694], ["La", 0.5422, 0.4244, 0.4574], ["O", 0.0757, 0.1599, 0.1438], ["O", 0.808, 0.1447, 0.998], ["N", 0.5372, 0.2681, 0.324], ["N", 0.7868, 0.0404, 0.2635], ["Hf", 0.9041, 0.909, 0.3173], ["O", 0.1961, 0.4419, 0.0034], ["O", 0.068, 0.968, 0.3717], ["N", 0.7, 0.3326, 0.858], ["La", 0.6858, 0.1935, 0.6548], ["Hf", 0.469, 0.9634, 0.6912], ["O", 0.5287, 0.3434, 0.656], ["O", 0.7694, 0.554, 0.8389], ["O", 0.9516, 0.5573, 0.098], ["Hf", 0.8892, 0.4245, 0.1957], ["O", 0.0637, 0.7283, 0.0185], ["O", 0.5026, 0.355, 0.0661], ["Hf", 0.4542, 0.7281, 0.5692], ["O", 0.4056, 0.2291, 0.8355], ["N", 0.4404, 0.0559, 0.244], ["La", 0.817, 0.7093, 0.0368], ["N", 0.4692, 0.5093, 0.8911], ["O", 0.623, 0.8591, 0.3159], ["O", 0.4573, 0.1242, 0.6169], ["O", 0.5915, 0.1462, 0.0866], ["N", 0.2755, 0.4143, 0.7554], ["O", 0.3444, 0.6175, 0.1026], ["Hf", 0.3558, 0.3682, 0.9223], ["N", 0.666, 0.9627, 0.6782], ["O", 0.0894, 0.9392, 0.829], ["O", 0.8634, 0.7643, 0.2382], ["O", 0.2951, 0.2332, 0.0363], ["O", 0.9076, 0.5992, 0.5227], ["Hf", 0.6066, 0.9828, 0.2031], ["Hf", 0.4388, 0.2161, 0.1706], ["Hf", 0.5402, 0.5316, 0.0892], ["La", 0.9007, 0.938, 0.6849], ["N", 0.0672, 0.4132, 0.4686], ["Hf", 0.7141, 0.2009, 0.3474], ["La", 0.7988, 0.6692, 0.6703], ["O", 0.7119, 0.4917, 0.6118], ["Hf", 0.2021, 0.3568, 0.368], ["O", 0.2328, 0.9324, 0.0348], ["Hf", 0.1363, 0.5891, 0.0884], ["O", 0.2631, 0.7035, 0.8572], ["Hf", 0.1638, 0.7984, 0.7261], ["O", 0.9927, 0.7455, 0.7379], ["O", 0.0899, 0.8565, 0.5695], ["Hf", 0.8978, 0.1198, 0.1466], ["N", 0.635, 0.7288, 0.5267], ["O", 0.3453, 0.2915, 0.4888], ["O", 0.4748, 0.5678, 0.6481], ["O", 0.0893, 0.2132, 0.8889], ["O", 0.2768, 0.0599, 0.4357], ["O", 0.2467, 0.6713, 0.6265], ["La", 0.7182, 0.665, 0.3477], ["O", 0.617, 0.8972, 0.0558], ["O", 0.6043, 0.6741, 0.04], ["O", 0.3477, 0.7183, 0.4162], ["Hf", 0.8838, 0.4215, 0.5252], ["La", 0.2647, 0.0755, 0.8813], ["Hf", 0.3581, 0.6162, 0.2848], ["O", 0.4591, 0.8955, 0.5269], ["O", 0.8342, 0.8815, 0.4763], ["O", 0.9973, 0.0846, 0.5858], ["O", 0.0851, 0.3837, 0.2105], ["La", 0.4361, 0.7931, 0.9554]]}, "run_times": ["r²SCAN and HSE06 on the channel's crystal in our DFT code (4 atoms): 11 s on 16 vCPUs (Intel Xeon).", "melt, quench and vibrations of the glass with PET-MAD, 6 runs (99 atoms): 1,258 to 2,766 s each on 4 vCPUs (AMD EPYC, Intel Xeon).", "r²SCAN relaxation of the glass in our DFT code, 6 runs (99 atoms): 297 to 1,242 s each on 16 vCPUs (Intel Xeon).", "levels of the glass in our DFT code, once with HSE06 and twice with dielectric-dependent PBE0, 6 runs (99 atoms): 712 to 1,100 s each on 16 vCPUs (Intel Xeon).", "melt and quench of the insulator on the channel with PET-MAD, 10 runs (283 atoms): 1,078 to 2,027 s each on 16 vCPUs (AMD EPYC, Intel Xeon).", "r²SCAN relaxation of the stack in our DFT code, 10 runs (373 atoms): 507 to 1,505 s each on 16 vCPUs (Intel Xeon)."]}